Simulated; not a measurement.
{"formula": "Bi4Te5Se", "space_group": "C2/m", "property": "surface energy and work function", "of": {"face": "(0 0 1)", "termination": "half a plane of Te, with Te at 1.30 Å and Bi at 2.04 Å beneath it as cut"}, "method": {"name": "r²SCAN+rVV10 on a slab", "program": "dft", "known_error": "In our r²SCAN tests, work functions were 0.2 eV too low on average and up to 0.7 (37 faces of 16 crystals), and five elements' mean surface energies within 21% of measurement; compounds' are untested."}, "notes": ["The surface stress is rough: in our test on one face of a metal, it went from 0.8 to 1.9 N/m with the mesh and the thickness.", "The cut leaves half of one plane on each side, and a face that ends in a whole plane can have very different values.", "The cut breaks 4.8 Bi–Te (3.09 Å) bonds per nm², for the two new faces together.", "The slab is bare and stoichiometric. A learned potential (PET-OMat) chose its cut and starting positions, from which r²SCAN+rVV10 relaxed it, with its middle held. A reconstruction may have been missed, and no other thickness was tried.", "The values leave out spin–orbit coupling."], "caution": "Some of these results are doubtful; see the notes after them.", "values": {"surface_energy_J_per_m2": 0.27, "work_function_eV": null, "tensile_surface_stress_averaged_over_directions_N_per_m": 0.1, "outer_atoms_move_out_from_slab_middle_A": {"Te": 0.1}}, "structure": {"cell": {"a": 19.264, "b": 4.36, "c": 8.583, "beta": 103.84}, "sites": [["Bi", "4i", 0.1726, 0, 0.5785], ["Bi", "4i", 0.484, 0, 0.2442], ["Te", "2a", 0, 0, 0], ["Te", "4i", 0.3309, 0, 0.6853], ["Te", "4i", 0.3305, 0, 0.1561], ["Se", "2c", 0, 0, 0.5]], "relaxed_in": "r²SCAN+rVV10", "starting_structure": "a calculated one from the Alexandria database", "slab": {"atoms": 40, "thickness_A": 16.7, "surface_cell": {"a": 8.72, "b": 9.88, "gamma": 77.2}}}, "ground_state": {"method": "r²SCAN+rVV10", "program": "dft", "energy_above_hull_meV_per_atom": 99, "magnetic_order": "none"}, "notes_on_the_results": {"notes": ["The crystal has next to no gap, but the slab has one of 0.28 eV, and its Fermi level is taken at the middle of that. So its levels are unreliable, and aren't given as values.", "The atoms of so soft a crystal can stay where the learned potential left them, with forces under the limit, so the outer atoms' moves are unsure.", "The remaining notes are on the crystal's structure and ground state.", "The ground state's bands, in r²SCAN+rVV10, touch or overlap only slightly, and that functional can close a real gap.", "Spin–orbit coupling takes the ground state's density of states at the Fermi level from 0.04 to 0.17 per eV per atom."]}, "run_times": {"this_property": ["The learned potential PET-OMat, first guess at the structure, which DFT may not use (10 atoms): 9 s on 4 vCPUs (AMD EPYC).", "The learned potential PET-OMat, screening and relaxations of candidate slabs, 3 runs (at most 112 atoms): from 52 s (1 face) to 7.4 min (17 faces) on 16 vCPUs (AMD EPYC), summing to 9.6 min.", "r²SCAN+rVV10 relaxation in a fixed cell, 4 runs (cell with vacuum): from 68 s (20 atoms, 45 k-points, 7 steps) to 2.5 min (60 atoms, 15 k-points, 8 steps) on 16 vCPUs, summing to 7.2 min.", "r²SCAN+rVV10 single point, 8 runs: from 29 s (10 atoms, 637 k-points) to 4.1 min (40 atoms, 42 k-points, cell with vacuum) on 16 vCPUs, summing to 15 min.", "r²SCAN+rVV10 single point with band energies, 4 runs (cell with vacuum): from 37 s (20 atoms, 91 k-points, bands at 26 k-points) to 3.6 min (40 atoms, 42 k-points, bands at 17 k-points) on 16 vCPUs, summing to 9.3 min.", "Together these used 11 vCPU-hours.", "These runs were for 4 cuts of its faces together."]}}